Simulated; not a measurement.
{"capacitor": "A film of tetragonal (P4₂/nmc) Hf₀.₅Zr₀.₅O₂ (100), 8 cation planes thick, at the polar bulk's lattice, between Pt(110) electrodes", "model": "It's a periodic stack at 0 K, which starts as one domain with abrupt, coherent interfaces, though the search may move their outermost anions. One slab of the electrode joins the film's top to the next image's bottom, which shorts the capacitor. The cell's area is 79.2 Å², each plane has 6 of the film's cations, and the electrodes are strained onto it. The alloy is one ordered arrangement, with the same composition in every layer, so its gap can differ from a random alloy's. Below, the bulk is a crystal that is held at the film's lattice in the plane, and relaxed across it. Unless a change is named, the film starts stoichiometric, with each face ending in half of a plane of O, one for each outermost cation. The face's indices are those of the fluorite's cube, and the fourfold axis lies in the plane, along the polar bulk's long axis. Polarisation is counted from the cubic fluorite's, with every O kept between its two planes of cations.", "method": "Plane-wave PAW DFT in VASP 6.6.1 at 520 eV, with 2 irreducible k-points, Gaussian smearing of 0.15 eV and no spin. For each face the learned potential PET-MAD proposed structures, from a basin-hopping search of the registry and the outermost atoms' places, at one orientation of the electrode. Where it found several low ones, they were ranked by three DFT steps each, in a film of 6 cation planes whose middle was held as in the bulk. The whole stack's atoms and its third cell vector were then relaxed in r²SCAN+rVV10, with PET-MAD proposing the steps. Every other method is a single point on that structure. A barrier is the distance from the Fermi level to the film's band edge, extrapolated to its outermost cations along the straight line of the electrostatic potential at its middle's atoms, whose slope is the field. In a polar (001) fluorite that line is fitted with a tail from each face, which falls to 31% a plane, so its field is the one that the middle would have without the faces' distortions. r²SCAN+rVV10's edges are those of a crystal that repeats the film's middle, on a Γ-centred mesh and without spin–orbit coupling. Each other method's edges are those, moved by its difference from r²SCAN+rVV10 in the bulk. r²SCAN+rVV10, PBEsol, LDA and RPBE, whose gaps are too small, are each self-consistent in the whole stack, as is TASK, whose gap is wider. The values with HSE06's edges keep r²SCAN+rVV10's potential and Fermi level in the stack. The polarisation is the Berry phase of the crystal that repeats the middle, and the displacement field adds the electrons' response to the film's field, by PBEsol's optical permittivity. A layer's offset is null where it lacks a fifth or more of the bulk's anions. A contact is a pair within 1.2 times the sum of its covalent radii, and isn't a bond where anions lie between two metals.", "known_errors": "These ideal interfaces miss our marks against measured ones, which are rough, oxidised and full of defects. Our 52 barriers with HSE06's edges are a mean of 0.6 eV (28%) off, counting three that we couldn't calculate as wholly wrong, and their changes between electrodes 0.47 eV (94%), with 71% of signs right. In GaN the Fermi level always came out too near the valence band, by up to 1.2 eV. In our own tests, HSE06 in the whole stack differed from its edges alone by a mean of 0.15 eV, and by up to 0.7 (25%). An electrode twice as thick moved two stacks' barriers by up to 0.07 eV (3%), and Quantum ESPRESSO matched VASP's PBEsol barriers to a mean of 0.01 eV (under 1%). These energies have no measured values to be checked against. Faces of nearly the same energy can have very different barriers, and the search can miss a lower one. Between HfO₂, Hf₀.₅Zr₀.₅O₂ and ZrO₂ on one electrode, beyond the usual shift between those films, 30% of the barriers differed by over 0.25 eV (14% of their mean), and the worst by 2.5 eV, which can reverse the change on switching. So such a difference may come from the face that was found, and not from the film or electrode.", "numerical_checks": "The relaxation took 8 DFT points, and left a largest force of 0.029 eV/Å. A single point with spin ended with no moment over 0.05 µB. A finer k-mesh moves PBEsol's barriers by up to 0.004 eV (0.1% of its gap), and the voltage across the film from -0.028 to -0.021 V (by 26%).", "doubts": ["The electrode is strained by up to 5.7%.", "Some of these results are doubtful; see the notes after them."], "the_film's_bulk": {"lattice": "held at the film's in the plane", "atoms_in_its_cell": 12, "that_cell's_r²SCAN+rVV10_edges_A": [5.245, 5.035, 5.057], "angles_deg": [90.0, 90.0, 90.0], "gaps_eV": {"r²SCAN+rVV10": 4.86, "PBEsol": 4.27, "LDA": 4.22, "RPBE": 4.38, "TASK": 5.58, "HSE06": 6.0}, "the_polar_phase's_r²SCAN+rVV10_polarisation_across_the_film_uC_per_cm2": 54.7, "its_PBEsol_optical_permittivity": 5.22}, "the_electrodes": {"crystal": "fcc Pt", "face": "Pt(110)", "r²SCAN+rVV10_bulk_a_b_c_A": [3.935, 3.935, 3.935], "principal_strains_to_fit_the_film_percent": [-4.0, -5.7], "atomic_planes": 7, "atoms_in_its_first_plane": {"Pt": 8}}, "against_the_polar_film": {"about": "Both capacitors have the same atoms and the polar bulk's lattice in the plane, and each has its own lowest interfaces.", "this_film": "It stays tetragonal.", "the_polar_film": "It stays polar, with 114% of the bulk's polarisation across its middle.", "energy_over_the_polar_capacitor_meV_per_formula_unit": {"r²SCAN+rVV10": 32.0, "PBEsol": 28.0, "LDA": 28.0, "RPBE": 16.0, "the_methods_agree_in_sign": "yes", "PBEsol_on_a_finer_k-mesh": 31.0}, "the_same_for_the_bulk_crystals_in_that_plane_meV_per_formula_unit": {"r²SCAN+rVV10": 63.0, "PBEsol": 60.0, "LDA": 57.0, "RPBE": 64.0}, "what_the_two_interfaces_and_the_field_add_to_that_difference_J_per_m2": {"r²SCAN+rVV10": -0.31, "PBEsol": -0.3, "LDA": -0.29, "RPBE": -0.46}}, "the_film": {"outcome": "It stays tetragonal.", "between_the_outermost_cation_planes_A": 17.71, "barriers_at_the_bottom_and_top_eV": {"HSE06's edges on r²SCAN+rVV10's line-up": {"for_electrons": [2.65, 2.62], "for_holes": [3.25, 3.28]}, "r²SCAN+rVV10": {"for_electrons": [2.21, 2.18], "for_holes": [2.55, 2.58]}, "PBEsol": {"for_electrons": [1.93, 1.9], "for_holes": [2.24, 2.27]}, "LDA": {"for_electrons": [1.87, 1.84], "for_holes": [2.25, 2.28]}, "RPBE": {"for_electrons": [1.98, 1.95], "for_holes": [2.3, 2.32]}, "TASK": {"for_electrons": [2.6, 2.57], "for_holes": [2.88, 2.91]}, "PBEsol_on_a_finer_k-mesh": {"for_electrons": [1.93, 1.9], "for_holes": [2.24, 2.26]}}, "upward_field_in_the_film_MV_per_cm": {"r²SCAN+rVV10": -0.2, "PBEsol": -0.2, "LDA": -0.2, "RPBE": -0.2, "TASK": -0.2}, "r²SCAN+rVV10_in_the_middle": {"upward_polarisation_of_its_structure_at_no_field_uC_per_cm2": 0.2, "upward_displacement_field_uC_per_cm2": 0.1, "strain_across_the_film_percent": 0.4}, "r²SCAN+rVV10_cation_planes_from_the_bottom": {"height_A": [0.0, 2.45, 5.08, 7.56, 10.15, 12.64, 15.26, 17.71], "cations'_offset_above_their_layer's_anions_A": [null, -0.05, 0.03, -0.02, 0.02, -0.03, 0.04, null], "that_offset_in_the_bulk_A": [0.0, 0.0, 0.0, 0.0, 0.0, 0.0, 0.0, 0.0], "states_at_the_Fermi_level_per_eV_and_cation": [0.037, 0.0026, 0.00023, 2.2e-05, 2.3e-05, 0.00022, 0.0027, 0.036], "cations'_mean_Bader_charge_e": [2.55, 2.66, 2.67, 2.67, 2.67, 2.67, 2.67, 2.55]}, "r²SCAN+rVV10_interfaces": {"bottom": {"outermost_cations_to_the_electrode's_first_plane_A": 2.6, "outermost_non-metals'_heights_beyond_those_cations_A": {"O": [0.98, 0.98, 1.01, 1.02, 1.09, 1.1]}, "contacts_from_the_film_to_the_electrode": [{"pair": "O–Pt", "per_nm2": 7.6, "shortest_and_mean_A": [2.02, 2.06]}, {"pair": "Hf–Pt", "per_nm2": 7.6, "shortest_and_mean_A": [2.73, 3.23]}, {"pair": "Zr–Pt", "per_nm2": 12.6, "shortest_and_mean_A": [2.81, 3.17]}], "the_film_is_reconstructed_here": "Its atoms under the outermost cations lie up to 0.8 Å from the bulk's sites.", "how_its_atoms_are_counted": "Some like atoms of neighbouring planes overlap in height. ", "Bader_charge_of_the_electrode's_nearer_half_e_per_nm2": -0.54, "outermost_non-metals'_mean_Bader_charges_e": {"O": -1.14}, "search": "PET-MAD relaxed 192 structures, and DFT tried 4. In J/m² over the chosen one they had 0.08, 0.00, 0.24, 0.30 in r²SCAN+rVV10, roughly, and -0.02, 0.00, 0.01, 0.07 on PET-MAD."}, "top": {"outermost_cations_to_the_electrode's_first_plane_A": 2.59, "outermost_non-metals'_heights_beyond_those_cations_A": {"O": [0.94, 0.97, 1.0, 1.0, 1.12, 1.14]}, "contacts_from_the_film_to_the_electrode": [{"pair": "O–Pt", "per_nm2": 7.6, "shortest_and_mean_A": [2.02, 2.06]}, {"pair": "Hf–Pt", "per_nm2": 7.6, "shortest_and_mean_A": [2.74, 3.23]}, {"pair": "Zr–Pt", "per_nm2": 12.6, "shortest_and_mean_A": [2.81, 3.17]}], "the_film_is_reconstructed_here": "Its atoms under the outermost cations lie up to 0.8 Å from the bulk's sites.", "how_its_atoms_are_counted": "Some like atoms of neighbouring planes overlap in height. ", "Bader_charge_of_the_electrode's_nearer_half_e_per_nm2": -0.55, "outermost_non-metals'_mean_Bader_charges_e": {"O": -1.14}, "search": "PET-MAD relaxed 192 structures, and DFT tried 4. In J/m² over the chosen one they had 0.00, 0.08, 0.27, 0.29 in r²SCAN+rVV10, roughly, and 0.00, 0.09, 0.12, 0.15 on PET-MAD."}}, "r²SCAN+rVV10_structure": {"formula": "O96Hf24Zr24Pt56", "cell_A": [[5.245, 0.0, 0.0], [0.005, 15.105, 0.0], [-0.77, 5.028, 32.094]], "only_these_atoms_are_printed": "those from 0.7 Å inside the outermost cations' planes to 3.7 Å outside", "atoms_x_y_z_A": "Pt 4.13 11.73 -3.11; Pt 1.50 11.63 -3.04; Pt 1.50 3.60 -3.00; Pt 4.13 3.69 -2.96; Pt 1.53 7.68 -2.78; Pt 4.16 7.59 -2.76; Pt 0.17 1.38 -2.41; Pt 2.80 1.37 -2.32; Pt 1.50 14.14 -2.28; Pt 4.11 14.21 -2.27; O 1.48 10.86 -1.10; O 4.15 11.49 -1.09; O 1.41 6.63 -1.02; O 4.14 4.45 -1.01; O 1.49 3.76 -0.98; O 4.32 8.69 -0.98; Zr 2.54 12.36 -0.22; Zr 3.15 2.97 -0.04; Zr 2.81 7.72 -0.02; Hf 0.51 0.06 0.05; Hf 0.49 5.11 0.10; Hf 5.15 10.25 0.13; Hf 4.36 2.59 17.58; Hf 4.94 7.72 17.63; Hf 4.35 12.66 17.66; Zr 1.70 0.44 17.72; Zr 2.04 5.18 17.73; Zr 2.31 9.84 17.95; O 3.37 1.24 18.65; O 0.72 1.93 18.68; O 3.46 4.09 18.71; O 0.56 6.16 18.71; O 0.70 8.97 18.83; O 3.36 8.34 18.85; Pt 0.74 11.70 19.99; Pt 3.35 11.64 20.00; Pt 2.04 13.97 20.02; Pt 4.68 13.97 20.11; Pt 3.34 5.16 20.48; Pt 0.71 5.06 20.48; Pt 0.73 1.19 20.64; Pt 3.36 1.09 20.68; Pt 3.35 9.12 20.78; Pt 0.72 9.21 20.84"}}, "notes_on_the_results": {"doubts": ["In this stack, the bottom electrode's planes 1, 2 and 3, counted from the film, rearranged, with atoms up to 1.0 Å (rms) from its crystal's sites.", "In this stack, the top electrode's planes 1, 2 and 3, counted from the film, rearranged, with atoms up to 1.0 Å (rms) from its crystal's sites.", "In the capacitor that it's compared with, the top electrode's plane 1, counted from the film, rearranged, with atoms 0.5 Å (rms) from its crystal's sites."]}, "run_times": ["r²SCAN+rVV10 relaxation of the film's bulk crystal in VASP, 2 runs (12 atoms): 623 to 974 s each on 32 vCPUs (AMD EPYC).", "r²SCAN+rVV10, PBEsol, LDA, RPBE, TASK band edges of the film's bulk crystal in VASP, 2 runs (12 atoms): 110 to 172 s each on 32 vCPUs (AMD EPYC).", "HSE06 band edges of the film's bulk crystal in VASP, 2 runs (12 atoms): 2,856 to 3,103 s each on 32 vCPUs (AMD EPYC).", "r²SCAN+rVV10 Berry phases and PBEsol optical permittivity of the film's bulk crystal in VASP (12 atoms): 1,084 s on 32 vCPUs (AMD EPYC).", "r²SCAN+rVV10 relaxation of an electrode's bulk crystal in VASP (4 atoms): 309 s on 16 vCPUs (AMD EPYC).", "search for an interface's structure with the learned potential PET-MAD, 4 runs (128 atoms): 599 to 919 s each on 32 vCPUs (AMD EPYC, Intel Xeon).", "first relaxation of a capacitor with the learned potential PET-MAD, 16 runs (164 to 200 atoms): 19 to 50 s each on 8 vCPUs (AMD EPYC, Intel Xeon).", "r²SCAN+rVV10 relaxation of a capacitor in VASP, with steps from PET-MAD, 18 runs (164 to 200 atoms): 1,773 to 6,048 s each on 32 vCPUs (AMD EPYC, Intel Xeon).", "r²SCAN+rVV10 single point of a capacitor in VASP, with Bader charges by critic2, 2 runs (200 atoms): 1,748 to 2,081 s each on 32 vCPUs (AMD EPYC).", "PBEsol, LDA, RPBE single points of a capacitor in VASP, 2 runs (200 atoms): 1,691 to 2,192 s each on 32 vCPUs (AMD EPYC).", "PBEsol single point of a capacitor in VASP, 2 runs (200 atoms): 2,722 to 3,168 s each on 32 vCPUs (AMD EPYC, Intel Xeon).", "r²SCAN+rVV10 single point of a capacitor with spin in VASP, 2 runs (200 atoms): 2,983 to 3,744 s each on 32 vCPUs (AMD EPYC, Intel Xeon).", "TASK single point of a capacitor in VASP, 2 runs (200 atoms): 1,859 to 1,978 s each on 32 vCPUs (AMD EPYC).", "r²SCAN+rVV10 band edges and Berry phase of a crystal that repeats the film's middle in VASP, 2 runs (12 atoms): 82 to 95 s each on 32 vCPUs (Intel Xeon)."]}